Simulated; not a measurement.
{"series": "A film of wurtzite Al₀.₈₆Sc₀.₁₄N (0001), 8 cation planes thick, at the polar bulk's lattice, between two like electrodes", "what_changes": "both electrodes", "about": "These values are gathered from the members' own records, and the series may have further members that aren't given here. A pair of members is compared in the methods that have both. The methods disagree on it if two put it in opposite orders, each by more than any stated margin, and it's otherwise too close to tell if one is within that margin. Signs are counted likewise. A percentage is null where the mean size is within the margin. Agreement between methods doesn't show that they're right.", "quantities": [{"quantity": "the electron barrier at the top electrode, with the polarisation pointing towards it, with HSE06's band edges, in eV", "methods_and_checks": ["Each is a shorted, periodic stack at 0 K, relaxed in r²SCAN+rVV10 in VASP from one domain, with interfaces that the learned potential PET-MAD proposed. The other methods are single points on that structure. The electrodes are strained onto the film, by amounts and in cells that can differ between members. An alloy is one ordered arrangement. A stack with an electrode of pure Fe, Co or Ni has collinear spin, and any other has no spin, even if it's magnetic. A barrier is the distance from the Fermi level to the film's band edge, extrapolated to its outermost cations along the straight line of the electrostatic potential at its middle's atoms, whose slope is the field. In a polar (001) fluorite that line is fitted with a tail from each face, which falls to 31% a plane, so its field is the one that the middle would have without the faces' distortions. The values with HSE06's edges are r²SCAN+rVV10's, moved by HSE06's shift of the edge in the film's bulk, so for one bulk their changes are r²SCAN+rVV10's own. These ideal interfaces miss our marks against measured ones, which are rough, oxidised and full of defects. Our 52 barriers with HSE06's edges are a mean of 0.6 eV (28%) off, counting three that we couldn't calculate as wholly wrong, and their changes between electrodes 0.47 eV (94%), with 71% of signs right. In GaN the Fermi level always came out too near the valence band, by up to 1.2 eV. In our own tests, HSE06 in the whole stack differed from its edges alone by a mean of 0.15 eV, and by up to 0.7 (25%). An electrode twice as thick moved two stacks' barriers by up to 0.07 eV (3%), and Quantum ESPRESSO matched VASP's PBEsol barriers to a mean of 0.01 eV (under 1%). Faces of nearly the same energy can have very different barriers, and the search can miss a lower one. Between HfO₂, Hf₀.₅Zr₀.₅O₂ and ZrO₂ on one electrode, beyond the usual shift between those films, 30% of the barriers differed by over 0.25 eV (14% of their mean), and the worst by 2.5 eV, which can reverse the change on switching. So such a difference may come from the face that was found, and not from the film or electrode."], "members": [{"member": "Al(111)", "note": "Its cell has 61 Å², with an electrode strained by up to 1%. It has doubts on a distorted electrode.", "HSE06's edges on r²SCAN+rVV10's line-up": 1.89}, {"member": "Co(0001)", "note": "Its cell has 61 Å², with an electrode strained by up to 2%. It has doubts on a distorted electrode.", "HSE06's edges on r²SCAN+rVV10's line-up": 2.33}, {"member": "Cu(111)", "note": "Its cell has 61 Å², with an electrode strained by up to 4%.", "HSE06's edges on r²SCAN+rVV10's line-up": 2.27}, {"member": "Ir(111)", "note": "Its cell has 61 Å², with an electrode strained by up to 3%.", "HSE06's edges on r²SCAN+rVV10's line-up": 2.86}, {"member": "Mo(111)", "note": "Its cell has 61 Å², with an electrode strained by up to 6%.", "HSE06's edges on r²SCAN+rVV10's line-up": 1.79}, {"member": "Mo-ended MoN(0001)", "note": "Its cell has 61 Å², with an electrode strained by up to 2%.", "HSE06's edges on r²SCAN+rVV10's line-up": 2.41}, {"member": "MoSi₂(110)", "note": "Its cell has 61 Å², with an electrode strained by up to 7%. It has doubts on a distorted electrode and spin.", "HSE06's edges on r²SCAN+rVV10's line-up": 2.39}, {"member": "N-ended MoN(0001)", "note": "Its cell has 61 Å², with an electrode strained by up to 2%. It has doubts on a distorted electrode and spin.", "HSE06's edges on r²SCAN+rVV10's line-up": 3.79}, {"member": "N-ended NbN(111)", "note": "Its cell has 61 Å², with an electrode strained by up to 2%. The film is reconstructed at the face that the polarisation points away from, which can move a barrier by several tenths of an eV. It has doubts on a distorted electrode. ", "HSE06's edges on r²SCAN+rVV10's line-up": 2.83}, {"member": "N-ended TaN(111)", "note": "Its cell has 61 Å², with an electrode strained by up to 2%. It has doubts on a distorted electrode.", "HSE06's edges on r²SCAN+rVV10's line-up": 2.63}, {"member": "N-ended VN(111)", "note": "Its cell has 61 Å², with an electrode strained by up to 4%. It has doubts on a distorted electrode.", "HSE06's edges on r²SCAN+rVV10's line-up": 3.25}, {"member": "N-ended WN(0001)", "note": "Its cell has 61 Å², with an electrode strained by up to 1%. It has doubts on a distorted electrode and spin.", "HSE06's edges on r²SCAN+rVV10's line-up": 3.67}, {"member": "Nb-ended NbN(111)", "note": "Its cell has 61 Å², with an electrode strained by up to 2%.", "HSE06's edges on r²SCAN+rVV10's line-up": 2.43}, {"member": "Ni(111)", "note": "Its cell has 61 Å², with an electrode strained by up to 1%.", "HSE06's edges on r²SCAN+rVV10's line-up": 2.6}, {"member": "Pt(111)", "note": "Its cell has 61 Å², with an electrode strained by up to 1%.", "HSE06's edges on r²SCAN+rVV10's line-up": 2.98}, {"member": "Rh(111)", "note": "Its cell has 61 Å², with an electrode strained by up to 4%.", "HSE06's edges on r²SCAN+rVV10's line-up": 2.66}, {"member": "Ru(0001)", "note": "Its cell has 61 Å², with an electrode strained by up to 4%.", "HSE06's edges on r²SCAN+rVV10's line-up": 2.55}, {"member": "Ta(111)", "note": "Its cell has 61 Å², with an electrode strained by up to 4%. It has doubts on a distorted electrode.", "HSE06's edges on r²SCAN+rVV10's line-up": 1.91}, {"member": "Ta-ended TaN(111)", "note": "Its cell has 61 Å², with an electrode strained by up to 2%. It has doubts on a distorted electrode.", "HSE06's edges on r²SCAN+rVV10's line-up": 2.28}, {"member": "Ti(0001)", "note": "Its cell has 61 Å², with an electrode strained by up to 5%. ", "HSE06's edges on r²SCAN+rVV10's line-up": 2.25}, {"member": "V-ended VN(111)", "note": "Its cell has 61 Å², with an electrode strained by up to 4%. It has doubts on spin.", "HSE06's edges on r²SCAN+rVV10's line-up": 2.43}, {"member": "W-ended WN(0001)", "note": "Its cell has 61 Å², with an electrode strained by up to 1%.", "HSE06's edges on r²SCAN+rVV10's line-up": 2.44}, {"member": "WSi₂(110)", "note": "Its cell has 61 Å², with an electrode strained by up to 8%. It has doubts on a distorted electrode.", "HSE06's edges on r²SCAN+rVV10's line-up": 2.39}]}, {"quantity": "the electron barrier at the top electrode, with the polarisation pointing towards it, in eV", "methods_and_checks": ["Each is a shorted, periodic stack at 0 K, relaxed in r²SCAN+rVV10 in VASP from one domain, with interfaces that the learned potential PET-MAD proposed. The other methods are single points on that structure. The electrodes are strained onto the film, by amounts and in cells that can differ between members. An alloy is one ordered arrangement. A stack with an electrode of pure Fe, Co or Ni has collinear spin, and any other has no spin, even if it's magnetic. A barrier is the distance from the Fermi level to the film's band edge, extrapolated to its outermost cations along the straight line of the electrostatic potential at its middle's atoms, whose slope is the field. In a polar (001) fluorite that line is fitted with a tail from each face, which falls to 31% a plane, so its field is the one that the middle would have without the faces' distortions. These ideal interfaces miss our marks against measured ones, which are rough, oxidised and full of defects. Our 52 barriers with HSE06's edges are a mean of 0.6 eV (28%) off, counting three that we couldn't calculate as wholly wrong, and their changes between electrodes 0.47 eV (94%), with 71% of signs right. In GaN the Fermi level always came out too near the valence band, by up to 1.2 eV. In our own tests, HSE06 in the whole stack differed from its edges alone by a mean of 0.15 eV, and by up to 0.7 (25%). An electrode twice as thick moved two stacks' barriers by up to 0.07 eV (3%), and Quantum ESPRESSO matched VASP's PBEsol barriers to a mean of 0.01 eV (under 1%). Faces of nearly the same energy can have very different barriers, and the search can miss a lower one. Between HfO₂, Hf₀.₅Zr₀.₅O₂ and ZrO₂ on one electrode, beyond the usual shift between those films, 30% of the barriers differed by over 0.25 eV (14% of their mean), and the worst by 2.5 eV, which can reverse the change on switching. So such a difference may come from the face that was found, and not from the film or electrode."], "members": [{"member": "Al(111)", "note": "Its cell has 61 Å², with an electrode strained by up to 1%. It has doubts on a distorted electrode.", "r²SCAN+rVV10": 1.57, "PBEsol": 1.29, "LDA": 1.21, "TASK": 1.92}, {"member": "Co(0001)", "note": "Its cell has 61 Å², with an electrode strained by up to 2%. It has doubts on a distorted electrode.", "r²SCAN+rVV10": 2.01, "PBEsol": 1.79, "LDA": 1.74, "RPBE": 1.87}, {"member": "Cu(111)", "note": "Its cell has 61 Å², with an electrode strained by up to 4%.", "r²SCAN+rVV10": 1.94, "PBEsol": 1.64, "LDA": 1.57, "RPBE": 1.73}, {"member": "Ir(111)", "note": "Its cell has 61 Å², with an electrode strained by up to 3%.", "r²SCAN+rVV10": 2.53, "PBEsol": 2.19, "LDA": 2.12, "RPBE": 2.28, "TASK": 2.98}, {"member": "Mo(111)", "note": "Its cell has 61 Å², with an electrode strained by up to 6%.", "r²SCAN+rVV10": 1.46, "PBEsol": 1.19, "LDA": 1.13, "RPBE": 1.29, "TASK": 1.78}, {"member": "Mo-ended MoN(0001)", "note": "Its cell has 61 Å², with an electrode strained by up to 2%.", "r²SCAN+rVV10": 2.09, "PBEsol": 1.79, "LDA": 1.73, "RPBE": 1.9, "TASK": 2.45}, {"member": "MoSi₂(110)", "note": "Its cell has 61 Å², with an electrode strained by up to 7%. It has doubts on a distorted electrode and spin.", "r²SCAN+rVV10": 2.06, "PBEsol": 1.75, "LDA": 1.67, "RPBE": 1.86, "TASK": 2.48}, {"member": "N-ended MoN(0001)", "note": "Its cell has 61 Å², with an electrode strained by up to 2%. It has doubts on a distorted electrode and spin.", "r²SCAN+rVV10": 3.47, "PBEsol": 3.01, "LDA": 2.97, "TASK": 4.08}, {"member": "N-ended NbN(111)", "note": "Its cell has 61 Å², with an electrode strained by up to 2%. The film is reconstructed at the face that the polarisation points away from, which can move a barrier by several tenths of an eV. It has doubts on a distorted electrode. ", "r²SCAN+rVV10": 2.51, "PBEsol": 2.17, "LDA": 2.13, "RPBE": 2.26, "TASK": 3.0}, {"member": "N-ended TaN(111)", "note": "Its cell has 61 Å², with an electrode strained by up to 2%. It has doubts on a distorted electrode.", "r²SCAN+rVV10": 2.3, "PBEsol": 2.01, "LDA": 1.99, "RPBE": 2.08, "TASK": 2.73}, {"member": "N-ended VN(111)", "note": "Its cell has 61 Å², with an electrode strained by up to 4%. It has doubts on a distorted electrode.", "r²SCAN+rVV10": 2.93, "PBEsol": 2.53, "LDA": 2.5, "RPBE": 2.64}, {"member": "N-ended WN(0001)", "note": "Its cell has 61 Å², with an electrode strained by up to 1%. It has doubts on a distorted electrode and spin.", "r²SCAN+rVV10": 3.35, "PBEsol": 2.89, "LDA": 2.86, "RPBE": 3.01, "TASK": 3.96}, {"member": "Nb-ended NbN(111)", "note": "Its cell has 61 Å², with an electrode strained by up to 2%.", "r²SCAN+rVV10": 2.11, "PBEsol": 1.8, "LDA": 1.74, "RPBE": 1.91, "TASK": 2.47}, {"member": "Ni(111)", "note": "Its cell has 61 Å², with an electrode strained by up to 1%.", "r²SCAN+rVV10": 2.28, "PBEsol": 1.98, "LDA": 1.93, "RPBE": 2.07}, {"member": "Pt(111)", "note": "Its cell has 61 Å², with an electrode strained by up to 1%.", "r²SCAN+rVV10": 2.66, "PBEsol": 2.31, "LDA": 2.25, "RPBE": 2.4, "TASK": 3.15}, {"member": "Rh(111)", "note": "Its cell has 61 Å², with an electrode strained by up to 4%.", "r²SCAN+rVV10": 2.33, "PBEsol": 2.01, "LDA": 1.96, "RPBE": 2.1, "TASK": 2.76}, {"member": "Ru(0001)", "note": "Its cell has 61 Å², with an electrode strained by up to 4%.", "r²SCAN+rVV10": 2.23, "PBEsol": 1.92, "LDA": 1.85, "RPBE": 2.01, "TASK": 2.63}, {"member": "Ta(111)", "note": "Its cell has 61 Å², with an electrode strained by up to 4%. It has doubts on a distorted electrode.", "PBEsol": 1.29, "LDA": 1.22, "TASK": 1.95}, {"member": "Ta-ended TaN(111)", "note": "Its cell has 61 Å², with an electrode strained by up to 2%. It has doubts on a distorted electrode.", "r²SCAN+rVV10": 1.96, "PBEsol": 1.68, "LDA": 1.63, "RPBE": 1.77, "TASK": 2.29}, {"member": "Ti(0001)", "note": "Its cell has 61 Å², with an electrode strained by up to 5%. ", "r²SCAN+rVV10": 1.93, "PBEsol": 1.62, "LDA": 1.54, "RPBE": 1.72, "TASK": 2.25}, {"member": "V-ended VN(111)", "note": "Its cell has 61 Å², with an electrode strained by up to 4%. It has doubts on spin.", "r²SCAN+rVV10": 2.1, "PBEsol": 1.78, "LDA": 1.72, "RPBE": 1.89}, {"member": "W-ended WN(0001)", "note": "Its cell has 61 Å², with an electrode strained by up to 1%.", "r²SCAN+rVV10": 2.12, "PBEsol": 1.81, "LDA": 1.75, "RPBE": 1.92, "TASK": 2.5}, {"member": "WSi₂(110)", "note": "Its cell has 61 Å², with an electrode strained by up to 8%. It has doubts on a distorted electrode.", "r²SCAN+rVV10": 2.07, "PBEsol": 1.77, "LDA": 1.7, "RPBE": 1.88, "TASK": 2.45}]}, {"quantity": "the electron barrier at the top electrode, with the polarisation pointing away from it, with HSE06's band edges, in eV", "methods_and_checks": ["Each is a shorted, periodic stack at 0 K, relaxed in r²SCAN+rVV10 in VASP from one domain, with interfaces that the learned potential PET-MAD proposed. The other methods are single points on that structure. The electrodes are strained onto the film, by amounts and in cells that can differ between members. An alloy is one ordered arrangement. A stack with an electrode of pure Fe, Co or Ni has collinear spin, and any other has no spin, even if it's magnetic. A barrier is the distance from the Fermi level to the film's band edge, extrapolated to its outermost cations along the straight line of the electrostatic potential at its middle's atoms, whose slope is the field. In a polar (001) fluorite that line is fitted with a tail from each face, which falls to 31% a plane, so its field is the one that the middle would have without the faces' distortions. The values with HSE06's edges are r²SCAN+rVV10's, moved by HSE06's shift of the edge in the film's bulk, so for one bulk their changes are r²SCAN+rVV10's own. These ideal interfaces miss our marks against measured ones, which are rough, oxidised and full of defects. Our 52 barriers with HSE06's edges are a mean of 0.6 eV (28%) off, counting three that we couldn't calculate as wholly wrong, and their changes between electrodes 0.47 eV (94%), with 71% of signs right. In GaN the Fermi level always came out too near the valence band, by up to 1.2 eV. In our own tests, HSE06 in the whole stack differed from its edges alone by a mean of 0.15 eV, and by up to 0.7 (25%). An electrode twice as thick moved two stacks' barriers by up to 0.07 eV (3%), and Quantum ESPRESSO matched VASP's PBEsol barriers to a mean of 0.01 eV (under 1%). Faces of nearly the same energy can have very different barriers, and the search can miss a lower one. Between HfO₂, Hf₀.₅Zr₀.₅O₂ and ZrO₂ on one electrode, beyond the usual shift between those films, 30% of the barriers differed by over 0.25 eV (14% of their mean), and the worst by 2.5 eV, which can reverse the change on switching. So such a difference may come from the face that was found, and not from the film or electrode."], "members": [{"member": "Al(111)", "note": "Its cell has 61 Å², with an electrode strained by up to 1%. It has doubts on a distorted electrode.", "HSE06's edges on r²SCAN+rVV10's line-up": 1.64}, {"member": "Co(0001)", "note": "Its cell has 61 Å², with an electrode strained by up to 2%. It has doubts on a distorted electrode.", "HSE06's edges on r²SCAN+rVV10's line-up": 2.14}, {"member": "Cu(111)", "note": "Its cell has 61 Å², with an electrode strained by up to 4%.", "HSE06's edges on r²SCAN+rVV10's line-up": 2.36}, {"member": "Ir(111)", "note": "Its cell has 61 Å², with an electrode strained by up to 3%.", "HSE06's edges on r²SCAN+rVV10's line-up": 2.56}, {"member": "Mo(111)", "note": "Its cell has 61 Å², with an electrode strained by up to 6%.", "HSE06's edges on r²SCAN+rVV10's line-up": 2.03}, {"member": "Mo-ended MoN(0001)", "note": "Its cell has 61 Å², with an electrode strained by up to 2%.", "HSE06's edges on r²SCAN+rVV10's line-up": 1.82}, {"member": "MoSi₂(110)", "note": "Its cell has 61 Å², with an electrode strained by up to 7%. It has doubts on a distorted electrode and spin.", "HSE06's edges on r²SCAN+rVV10's line-up": 2.13}, {"member": "N-ended MoN(0001)", "note": "Its cell has 61 Å², with an electrode strained by up to 2%. It has doubts on a distorted electrode and spin.", "HSE06's edges on r²SCAN+rVV10's line-up": 3.06}, {"member": "N-ended NbN(111)", "note": "Its cell has 61 Å², with an electrode strained by up to 2%. The film is reconstructed at the face that the polarisation points away from, which can move a barrier by several tenths of an eV. It has doubts on a distorted electrode. ", "HSE06's edges on r²SCAN+rVV10's line-up": 3.41}, {"member": "N-ended TaN(111)", "note": "Its cell has 61 Å², with an electrode strained by up to 2%. It has doubts on a distorted electrode.", "HSE06's edges on r²SCAN+rVV10's line-up": 2.68}, {"member": "N-ended VN(111)", "note": "Its cell has 61 Å², with an electrode strained by up to 4%. It has doubts on a distorted electrode.", "HSE06's edges on r²SCAN+rVV10's line-up": 3.07}, {"member": "N-ended WN(0001)", "note": "Its cell has 61 Å², with an electrode strained by up to 1%. It has doubts on a distorted electrode and spin.", "HSE06's edges on r²SCAN+rVV10's line-up": 3.34}, {"member": "Nb-ended NbN(111)", "note": "Its cell has 61 Å², with an electrode strained by up to 2%."}, {"member": "Ni(111)", "note": "Its cell has 61 Å², with an electrode strained by up to 1%.", "HSE06's edges on r²SCAN+rVV10's line-up": 2.35}, {"member": "Pt(111)", "note": "Its cell has 61 Å², with an electrode strained by up to 1%.", "HSE06's edges on r²SCAN+rVV10's line-up": 2.76}, {"member": "Rh(111)", "note": "Its cell has 61 Å², with an electrode strained by up to 4%.", "HSE06's edges on r²SCAN+rVV10's line-up": 2.57}, {"member": "Ru(0001)", "note": "Its cell has 61 Å², with an electrode strained by up to 4%.", "HSE06's edges on r²SCAN+rVV10's line-up": 2.23}, {"member": "Ta(111)", "note": "Its cell has 61 Å², with an electrode strained by up to 4%. It has doubts on a distorted electrode.", "HSE06's edges on r²SCAN+rVV10's line-up": 1.97}, {"member": "Ta-ended TaN(111)", "note": "Its cell has 61 Å², with an electrode strained by up to 2%. It has doubts on a distorted electrode.", "HSE06's edges on r²SCAN+rVV10's line-up": 2.11}, {"member": "Ti(0001)", "note": "Its cell has 61 Å², with an electrode strained by up to 5%. ", "HSE06's edges on r²SCAN+rVV10's line-up": 1.12}, {"member": "V-ended VN(111)", "note": "Its cell has 61 Å², with an electrode strained by up to 4%. It has doubts on spin.", "HSE06's edges on r²SCAN+rVV10's line-up": 1.46}, {"member": "W-ended WN(0001)", "note": "Its cell has 61 Å², with an electrode strained by up to 1%.", "HSE06's edges on r²SCAN+rVV10's line-up": 1.69}, {"member": "WSi₂(110)", "note": "Its cell has 61 Å², with an electrode strained by up to 8%. It has doubts on a distorted electrode.", "HSE06's edges on r²SCAN+rVV10's line-up": 1.96}]}, {"quantity": "the electron barrier at the top electrode, with the polarisation pointing away from it, in eV", "methods_and_checks": ["Each is a shorted, periodic stack at 0 K, relaxed in r²SCAN+rVV10 in VASP from one domain, with interfaces that the learned potential PET-MAD proposed. The other methods are single points on that structure. The electrodes are strained onto the film, by amounts and in cells that can differ between members. An alloy is one ordered arrangement. A stack with an electrode of pure Fe, Co or Ni has collinear spin, and any other has no spin, even if it's magnetic. A barrier is the distance from the Fermi level to the film's band edge, extrapolated to its outermost cations along the straight line of the electrostatic potential at its middle's atoms, whose slope is the field. In a polar (001) fluorite that line is fitted with a tail from each face, which falls to 31% a plane, so its field is the one that the middle would have without the faces' distortions. These ideal interfaces miss our marks against measured ones, which are rough, oxidised and full of defects. Our 52 barriers with HSE06's edges are a mean of 0.6 eV (28%) off, counting three that we couldn't calculate as wholly wrong, and their changes between electrodes 0.47 eV (94%), with 71% of signs right. In GaN the Fermi level always came out too near the valence band, by up to 1.2 eV. In our own tests, HSE06 in the whole stack differed from its edges alone by a mean of 0.15 eV, and by up to 0.7 (25%). An electrode twice as thick moved two stacks' barriers by up to 0.07 eV (3%), and Quantum ESPRESSO matched VASP's PBEsol barriers to a mean of 0.01 eV (under 1%). Faces of nearly the same energy can have very different barriers, and the search can miss a lower one. Between HfO₂, Hf₀.₅Zr₀.₅O₂ and ZrO₂ on one electrode, beyond the usual shift between those films, 30% of the barriers differed by over 0.25 eV (14% of their mean), and the worst by 2.5 eV, which can reverse the change on switching. So such a difference may come from the face that was found, and not from the film or electrode."], "members": [{"member": "Al(111)", "note": "Its cell has 61 Å², with an electrode strained by up to 1%. It has doubts on a distorted electrode.", "r²SCAN+rVV10": 1.31, "PBEsol": 1.07, "LDA": 1.0, "RPBE": 1.18, "TASK": 1.62}, {"member": "Co(0001)", "note": "Its cell has 61 Å², with an electrode strained by up to 2%. It has doubts on a distorted electrode.", "r²SCAN+rVV10": 1.82, "LDA": 1.55, "RPBE": 1.65}, {"member": "Cu(111)", "note": "Its cell has 61 Å², with an electrode strained by up to 4%.", "r²SCAN+rVV10": 2.04, "PBEsol": 1.74, "LDA": 1.71, "RPBE": 1.82}, {"member": "Ir(111)", "note": "Its cell has 61 Å², with an electrode strained by up to 3%.", "r²SCAN+rVV10": 2.24, "PBEsol": 1.89, "LDA": 1.84, "RPBE": 1.98, "TASK": 2.68}, {"member": "Mo(111)", "note": "Its cell has 61 Å², with an electrode strained by up to 6%.", "r²SCAN+rVV10": 1.71, "PBEsol": 1.44, "LDA": 1.38, "RPBE": 1.53, "TASK": 2.06}, {"member": "Mo-ended MoN(0001)", "note": "Its cell has 61 Å², with an electrode strained by up to 2%.", "r²SCAN+rVV10": 1.5, "PBEsol": 1.23, "LDA": 1.18, "RPBE": 1.32, "TASK": 1.83}, {"member": "MoSi₂(110)", "note": "Its cell has 61 Å², with an electrode strained by up to 7%. It has doubts on a distorted electrode and spin.", "r²SCAN+rVV10": 1.8, "PBEsol": 1.5, "LDA": 1.45, "RPBE": 1.61, "TASK": 2.19}, {"member": "N-ended MoN(0001)", "note": "Its cell has 61 Å², with an electrode strained by up to 2%. It has doubts on a distorted electrode and spin.", "r²SCAN+rVV10": 2.74, "PBEsol": 2.34, "LDA": 2.31, "RPBE": 2.45, "TASK": 3.26}, {"member": "N-ended NbN(111)", "note": "Its cell has 61 Å², with an electrode strained by up to 2%. The film is reconstructed at the face that the polarisation points away from, which can move a barrier by several tenths of an eV. It has doubts on a distorted electrode. ", "r²SCAN+rVV10": 3.09, "PBEsol": 2.72, "LDA": 2.69, "RPBE": 2.83, "TASK": 3.58}, {"member": "N-ended TaN(111)", "note": "Its cell has 61 Å², with an electrode strained by up to 2%. It has doubts on a distorted electrode.", "r²SCAN+rVV10": 2.35, "PBEsol": 2.08, "LDA": 2.06, "RPBE": 2.16, "TASK": 2.74}, {"member": "N-ended VN(111)", "note": "Its cell has 61 Å², with an electrode strained by up to 4%. It has doubts on a distorted electrode.", "r²SCAN+rVV10": 2.75, "PBEsol": 2.4, "LDA": 2.36, "RPBE": 2.5}, {"member": "N-ended WN(0001)", "note": "Its cell has 61 Å², with an electrode strained by up to 1%. It has doubts on a distorted electrode and spin.", "r²SCAN+rVV10": 3.02, "PBEsol": 2.61, "LDA": 2.58, "RPBE": 2.73, "TASK": 3.58}, {"member": "Nb-ended NbN(111)", "note": "Its cell has 61 Å², with an electrode strained by up to 2%.", "r²SCAN+rVV10": 1.07, "PBEsol": 0.9, "LDA": 0.85, "RPBE": 0.97, "TASK": 1.32}, {"member": "Ni(111)", "note": "Its cell has 61 Å², with an electrode strained by up to 1%.", "r²SCAN+rVV10": 2.03, "PBEsol": 1.73, "LDA": 1.7, "RPBE": 1.81}, {"member": "Pt(111)", "note": "Its cell has 61 Å², with an electrode strained by up to 1%.", "r²SCAN+rVV10": 2.43, "PBEsol": 2.1, "LDA": 2.07, "RPBE": 2.19, "TASK": 2.9}, {"member": "Rh(111)", "note": "Its cell has 61 Å², with an electrode strained by up to 4%.", "r²SCAN+rVV10": 2.25, "PBEsol": 1.91, "LDA": 1.87, "RPBE": 2.01, "TASK": 2.67}, {"member": "Ru(0001)", "note": "Its cell has 61 Å², with an electrode strained by up to 4%.", "r²SCAN+rVV10": 1.9, "PBEsol": 1.6, "LDA": 1.56, "RPBE": 1.7, "TASK": 2.28}, {"member": "Ta(111)", "note": "Its cell has 61 Å², with an electrode strained by up to 4%. It has doubts on a distorted electrode.", "r²SCAN+rVV10": 1.64, "PBEsol": 1.38, "LDA": 1.34, "RPBE": 1.47, "TASK": 1.97}, {"member": "Ta-ended TaN(111)", "note": "Its cell has 61 Å², with an electrode strained by up to 2%. It has doubts on a distorted electrode.", "r²SCAN+rVV10": 1.78, "PBEsol": 1.51, "LDA": 1.46, "RPBE": 1.59, "TASK": 2.11}, {"member": "Ti(0001)", "note": "Its cell has 61 Å², with an electrode strained by up to 5%. ", "r²SCAN+rVV10": 0.8, "PBEsol": 0.61, "RPBE": 0.7, "TASK": 1.03}, {"member": "V-ended VN(111)", "note": "Its cell has 61 Å², with an electrode strained by up to 4%. It has doubts on spin.", "r²SCAN+rVV10": 1.13, "PBEsol": 0.94, "LDA": 0.9, "RPBE": 1.01}, {"member": "W-ended WN(0001)", "note": "Its cell has 61 Å², with an electrode strained by up to 1%.", "r²SCAN+rVV10": 1.36, "PBEsol": 1.1, "LDA": 1.06, "RPBE": 1.18, "TASK": 1.7}, {"member": "WSi₂(110)", "note": "Its cell has 61 Å², with an electrode strained by up to 8%. It has doubts on a distorted electrode.", "r²SCAN+rVV10": 1.64, "PBEsol": 1.38, "LDA": 1.33, "RPBE": 1.48, "TASK": 2.01}]}, {"quantity": "the upward polarisation in the film's middle, as a share of the bulk's at the same strain, after relaxing from the upward state", "methods_and_checks": ["Each is a shorted, periodic stack at 0 K, relaxed in r²SCAN+rVV10 in VASP from one domain, with interfaces that the learned potential PET-MAD proposed. The other methods are single points on that structure. The electrodes are strained onto the film, by amounts and in cells that can differ between members. An alloy is one ordered arrangement. A stack with an electrode of pure Fe, Co or Ni has collinear spin, and any other has no spin, even if it's magnetic. The barriers' changes on switching also miss our mark. Eight are a mean of 0.7 eV (130%) from measured ones, which is worse than guessing no change. SrRuO₃'s screening length on BaTiO₃ is 2.1 and 3.4 times two measured ones. An electrode twice as thick moved two stacks' changes by 0.05 eV (14 and 10%). Faces of nearly the same energy can have very different barriers, and the search can miss a lower one. Between HfO₂, Hf₀.₅Zr₀.₅O₂ and ZrO₂ on one electrode, beyond the usual shift between those films, 30% of the barriers differed by over 0.25 eV (14% of their mean), and the worst by 2.5 eV, which can reverse the change on switching. So such a difference may come from the face that was found, and not from the film or electrode."], "members": [{"member": "Al(111)", "note": "Its cell has 61 Å², with an electrode strained by up to 1%. It has doubts on a distorted electrode.", "r²SCAN+rVV10": 1.01}, {"member": "Co(0001)", "note": "Its cell has 61 Å², with an electrode strained by up to 2%. It has doubts on a distorted electrode.", "r²SCAN+rVV10": 1.0}, {"member": "Cu(111)", "note": "Its cell has 61 Å², with an electrode strained by up to 4%.", "r²SCAN+rVV10": 0.99}, {"member": "Ir(111)", "note": "Its cell has 61 Å², with an electrode strained by up to 3%.", "r²SCAN+rVV10": 1.01}, {"member": "Mo(111)", "note": "Its cell has 61 Å², with an electrode strained by up to 6%.", "r²SCAN+rVV10": 1.0}, {"member": "Mo-ended MoN(0001)", "note": "Its cell has 61 Å², with an electrode strained by up to 2%.", "r²SCAN+rVV10": 1.02}, {"member": "MoSi₂(110)", "note": "Its cell has 61 Å², with an electrode strained by up to 7%. It has doubts on a distorted electrode and spin.", "r²SCAN+rVV10": 1.01}, {"member": "N-ended MoN(0001)", "note": "Its cell has 61 Å², with an electrode strained by up to 2%. It has doubts on a distorted electrode and spin.", "r²SCAN+rVV10": 1.02}, {"member": "N-ended NbN(111)", "note": "Its cell has 61 Å², with an electrode strained by up to 2%. The film is reconstructed at the face that the polarisation points away from, which can move a barrier by several tenths of an eV. It has doubts on a distorted electrode. ", "r²SCAN+rVV10": 0.97}, {"member": "N-ended TaN(111)", "note": "Its cell has 61 Å², with an electrode strained by up to 2%. It has doubts on a distorted electrode.", "r²SCAN+rVV10": 0.99}, {"member": "N-ended VN(111)", "note": "Its cell has 61 Å², with an electrode strained by up to 4%. It has doubts on a distorted electrode.", "r²SCAN+rVV10": 1.0}, {"member": "N-ended WN(0001)", "note": "Its cell has 61 Å², with an electrode strained by up to 1%. It has doubts on a distorted electrode and spin.", "r²SCAN+rVV10": 1.01}, {"member": "Nb-ended NbN(111)", "note": "Its cell has 61 Å², with an electrode strained by up to 2%.", "r²SCAN+rVV10": 1.03}, {"member": "Ni(111)", "note": "Its cell has 61 Å², with an electrode strained by up to 1%.", "r²SCAN+rVV10": 1.01}, {"member": "Pt(111)", "note": "Its cell has 61 Å², with an electrode strained by up to 1%.", "r²SCAN+rVV10": 1.01}, {"member": "Rh(111)", "note": "Its cell has 61 Å², with an electrode strained by up to 4%.", "r²SCAN+rVV10": 1.0}, {"member": "Ru(0001)", "note": "Its cell has 61 Å², with an electrode strained by up to 4%.", "r²SCAN+rVV10": 1.01}, {"member": "Ta(111)", "note": "Its cell has 61 Å², with an electrode strained by up to 4%. It has doubts on a distorted electrode.", "r²SCAN+rVV10": 0.98}, {"member": "Ta-ended TaN(111)", "note": "Its cell has 61 Å², with an electrode strained by up to 2%. It has doubts on a distorted electrode.", "r²SCAN+rVV10": 1.0}, {"member": "Ti(0001)", "note": "Its cell has 61 Å², with an electrode strained by up to 5%. ", "r²SCAN+rVV10": 1.03}, {"member": "V-ended VN(111)", "note": "Its cell has 61 Å², with an electrode strained by up to 4%. It has doubts on spin.", "r²SCAN+rVV10": 1.03}, {"member": "W-ended WN(0001)", "note": "Its cell has 61 Å², with an electrode strained by up to 1%.", "r²SCAN+rVV10": 1.02}, {"member": "WSi₂(110)", "note": "Its cell has 61 Å², with an electrode strained by up to 8%. It has doubts on a distorted electrode.", "r²SCAN+rVV10": 1.02}]}, {"quantity": "the top electrode's electron barrier with the polarisation pointing away from it, less that with it pointing towards it, in eV", "methods_and_checks": ["Each is a shorted, periodic stack at 0 K, relaxed in r²SCAN+rVV10 in VASP from one domain, with interfaces that the learned potential PET-MAD proposed. The other methods are single points on that structure. The electrodes are strained onto the film, by amounts and in cells that can differ between members. An alloy is one ordered arrangement. A stack with an electrode of pure Fe, Co or Ni has collinear spin, and any other has no spin, even if it's magnetic. A barrier is the distance from the Fermi level to the film's band edge, extrapolated to its outermost cations along the straight line of the electrostatic potential at its middle's atoms, whose slope is the field. In a polar (001) fluorite that line is fitted with a tail from each face, which falls to 31% a plane, so its field is the one that the middle would have without the faces' distortions. A cubic electrode on a perovskite starts from one registry in both polarities, and otherwise each polarity has its own lowest interfaces. A change in their bonding can outweigh the imperfect screening, and reverse the sign. The barriers' changes on switching also miss our mark. Eight are a mean of 0.7 eV (130%) from measured ones, which is worse than guessing no change. SrRuO₃'s screening length on BaTiO₃ is 2.1 and 3.4 times two measured ones. An electrode twice as thick moved two stacks' changes by 0.05 eV (14 and 10%). Faces of nearly the same energy can have very different barriers, and the search can miss a lower one. Between HfO₂, Hf₀.₅Zr₀.₅O₂ and ZrO₂ on one electrode, beyond the usual shift between those films, 30% of the barriers differed by over 0.25 eV (14% of their mean), and the worst by 2.5 eV, which can reverse the change on switching. So such a difference may come from the face that was found, and not from the film or electrode."], "members": [{"member": "Al(111)", "note": "Its cell has 61 Å², with an electrode strained by up to 1%. It has doubts on a distorted electrode.", "PBEsol": -0.22, "LDA": -0.21, "RPBE": -0.23, "TASK": -0.3}, {"member": "Co(0001)", "note": "Its cell has 61 Å², with an electrode strained by up to 2%. It has doubts on a distorted electrode.", "r²SCAN+rVV10": -0.19, "PBEsol": -0.21, "LDA": -0.19, "RPBE": -0.22}, {"member": "Cu(111)", "note": "Its cell has 61 Å², with an electrode strained by up to 4%.", "PBEsol": 0.11, "RPBE": 0.09}, {"member": "Ir(111)", "note": "Its cell has 61 Å², with an electrode strained by up to 3%.", "r²SCAN+rVV10": -0.3, "PBEsol": -0.3, "RPBE": -0.3, "TASK": -0.31}, {"member": "Mo(111)", "note": "Its cell has 61 Å², with an electrode strained by up to 6%."}, {"member": "Mo-ended MoN(0001)", "note": "Its cell has 61 Å², with an electrode strained by up to 2%.", "r²SCAN+rVV10": -0.59, "TASK": -0.63}, {"member": "MoSi₂(110)", "note": "Its cell has 61 Å², with an electrode strained by up to 7%. It has doubts on a distorted electrode and spin.", "r²SCAN+rVV10": -0.26, "LDA": -0.23, "TASK": -0.29}, {"member": "N-ended MoN(0001)", "note": "Its cell has 61 Å², with an electrode strained by up to 2%. It has doubts on a distorted electrode and spin.", "r²SCAN+rVV10": -0.73, "PBEsol": -0.68, "LDA": -0.66, "RPBE": -0.68, "TASK": -0.83}, {"member": "N-ended NbN(111)", "note": "Its cell has 61 Å², with an electrode strained by up to 2%. The film is reconstructed at the face that the polarisation points away from, which can move a barrier by several tenths of an eV. It has doubts on a distorted electrode. "}, {"member": "N-ended TaN(111)", "note": "Its cell has 61 Å², with an electrode strained by up to 2%. It has doubts on a distorted electrode.", "r²SCAN+rVV10": 0.05, "PBEsol": 0.07, "TASK": 0.0}, {"member": "N-ended VN(111)", "note": "Its cell has 61 Å², with an electrode strained by up to 4%. It has doubts on a distorted electrode.", "r²SCAN+rVV10": -0.18}, {"member": "N-ended WN(0001)", "note": "Its cell has 61 Å², with an electrode strained by up to 1%. It has doubts on a distorted electrode and spin.", "r²SCAN+rVV10": -0.33, "TASK": -0.38}, {"member": "Nb-ended NbN(111)", "note": "Its cell has 61 Å², with an electrode strained by up to 2%.", "r²SCAN+rVV10": -1.04, "PBEsol": -0.9, "LDA": -0.89, "RPBE": -0.94, "TASK": -1.15}, {"member": "Ni(111)", "note": "Its cell has 61 Å², with an electrode strained by up to 1%.", "LDA": -0.23, "RPBE": -0.26}, {"member": "Pt(111)", "note": "Its cell has 61 Å², with an electrode strained by up to 1%.", "r²SCAN+rVV10": -0.23, "PBEsol": -0.21, "LDA": -0.18, "RPBE": -0.21}, {"member": "Rh(111)", "note": "Its cell has 61 Å², with an electrode strained by up to 4%.", "r²SCAN+rVV10": -0.09, "LDA": -0.09, "TASK": -0.09}, {"member": "Ru(0001)", "note": "Its cell has 61 Å², with an electrode strained by up to 4%.", "r²SCAN+rVV10": -0.33, "PBEsol": -0.31, "LDA": -0.3, "RPBE": -0.32, "TASK": -0.34}, {"member": "Ta(111)", "note": "Its cell has 61 Å², with an electrode strained by up to 4%. It has doubts on a distorted electrode."}, {"member": "Ta-ended TaN(111)", "note": "Its cell has 61 Å², with an electrode strained by up to 2%. It has doubts on a distorted electrode.", "r²SCAN+rVV10": -0.18, "PBEsol": -0.17, "LDA": -0.17, "RPBE": -0.18, "TASK": -0.18}, {"member": "Ti(0001)", "note": "Its cell has 61 Å², with an electrode strained by up to 5%. ", "r²SCAN+rVV10": -1.13, "PBEsol": -1.0, "LDA": -0.97, "RPBE": -1.03, "TASK": -1.22}, {"member": "V-ended VN(111)", "note": "Its cell has 61 Å², with an electrode strained by up to 4%. It has doubts on spin.", "r²SCAN+rVV10": -0.97, "PBEsol": -0.84, "LDA": -0.82, "RPBE": -0.88}, {"member": "W-ended WN(0001)", "note": "Its cell has 61 Å², with an electrode strained by up to 1%.", "r²SCAN+rVV10": -0.76, "PBEsol": -0.7, "RPBE": -0.73, "TASK": -0.81}, {"member": "WSi₂(110)", "note": "Its cell has 61 Å², with an electrode strained by up to 8%. It has doubts on a distorted electrode.", "r²SCAN+rVV10": -0.43, "PBEsol": -0.39, "LDA": -0.37, "RPBE": -0.41, "TASK": -0.44}]}, {"quantity": "the top electrode's effective screening length, in Å", "methods_and_checks": ["Each is a shorted, periodic stack at 0 K, relaxed in r²SCAN+rVV10 in VASP from one domain, with interfaces that the learned potential PET-MAD proposed. The other methods are single points on that structure. The electrodes are strained onto the film, by amounts and in cells that can differ between members. An alloy is one ordered arrangement. A stack with an electrode of pure Fe, Co or Ni has collinear spin, and any other has no spin, even if it's magnetic. A barrier is the distance from the Fermi level to the film's band edge, extrapolated to its outermost cations along the straight line of the electrostatic potential at its middle's atoms, whose slope is the field. In a polar (001) fluorite that line is fitted with a tail from each face, which falls to 31% a plane, so its field is the one that the middle would have without the faces' distortions. The effective screening length is ε₀ times the barrier's change on switching, over the displacement field's. A cubic electrode on a perovskite starts from one registry in both polarities, and otherwise each polarity has its own lowest interfaces. A change in their bonding can outweigh the imperfect screening, and reverse the sign. The barriers' changes on switching also miss our mark. Eight are a mean of 0.7 eV (130%) from measured ones, which is worse than guessing no change. SrRuO₃'s screening length on BaTiO₃ is 2.1 and 3.4 times two measured ones. An electrode twice as thick moved two stacks' changes by 0.05 eV (14 and 10%). Faces of nearly the same energy can have very different barriers, and the search can miss a lower one. Between HfO₂, Hf₀.₅Zr₀.₅O₂ and ZrO₂ on one electrode, beyond the usual shift between those films, 30% of the barriers differed by over 0.25 eV (14% of their mean), and the worst by 2.5 eV, which can reverse the change on switching. So such a difference may come from the face that was found, and not from the film or electrode."], "members": [{"member": "Al(111)", "note": "Its cell has 61 Å², with an electrode strained by up to 1%. It has doubts on a distorted electrode."}, {"member": "Co(0001)", "note": "Its cell has 61 Å², with an electrode strained by up to 2%. It has doubts on a distorted electrode.", "r²SCAN+rVV10": -0.007}, {"member": "Cu(111)", "note": "Its cell has 61 Å², with an electrode strained by up to 4%.", "r²SCAN+rVV10": 0.004}, {"member": "Ir(111)", "note": "Its cell has 61 Å², with an electrode strained by up to 3%.", "r²SCAN+rVV10": -0.01}, {"member": "Mo(111)", "note": "Its cell has 61 Å², with an electrode strained by up to 6%."}, {"member": "Mo-ended MoN(0001)", "note": "Its cell has 61 Å², with an electrode strained by up to 2%.", "r²SCAN+rVV10": -0.021}, {"member": "MoSi₂(110)", "note": "Its cell has 61 Å², with an electrode strained by up to 7%. It has doubts on a distorted electrode and spin."}, {"member": "N-ended MoN(0001)", "note": "Its cell has 61 Å², with an electrode strained by up to 2%. It has doubts on a distorted electrode and spin.", "r²SCAN+rVV10": -0.025}, {"member": "N-ended NbN(111)", "note": "Its cell has 61 Å², with an electrode strained by up to 2%. The film is reconstructed at the face that the polarisation points away from, which can move a barrier by several tenths of an eV. It has doubts on a distorted electrode. "}, {"member": "N-ended TaN(111)", "note": "Its cell has 61 Å², with an electrode strained by up to 2%. It has doubts on a distorted electrode."}, {"member": "N-ended VN(111)", "note": "Its cell has 61 Å², with an electrode strained by up to 4%. It has doubts on a distorted electrode.", "r²SCAN+rVV10": -0.006}, {"member": "N-ended WN(0001)", "note": "Its cell has 61 Å², with an electrode strained by up to 1%. It has doubts on a distorted electrode and spin.", "r²SCAN+rVV10": -0.012}, {"member": "Nb-ended NbN(111)", "note": "Its cell has 61 Å², with an electrode strained by up to 2%.", "r²SCAN+rVV10": -0.035}, {"member": "Ni(111)", "note": "Its cell has 61 Å², with an electrode strained by up to 1%."}, {"member": "Pt(111)", "note": "Its cell has 61 Å², with an electrode strained by up to 1%.", "r²SCAN+rVV10": -0.008}, {"member": "Rh(111)", "note": "Its cell has 61 Å², with an electrode strained by up to 4%.", "r²SCAN+rVV10": -0.003}, {"member": "Ru(0001)", "note": "Its cell has 61 Å², with an electrode strained by up to 4%.", "r²SCAN+rVV10": -0.012}, {"member": "Ta(111)", "note": "Its cell has 61 Å², with an electrode strained by up to 4%. It has doubts on a distorted electrode."}, {"member": "Ta-ended TaN(111)", "note": "Its cell has 61 Å², with an electrode strained by up to 2%. It has doubts on a distorted electrode.", "r²SCAN+rVV10": -0.006}, {"member": "Ti(0001)", "note": "Its cell has 61 Å², with an electrode strained by up to 5%. ", "r²SCAN+rVV10": -0.038}, {"member": "V-ended VN(111)", "note": "Its cell has 61 Å², with an electrode strained by up to 4%. It has doubts on spin.", "r²SCAN+rVV10": -0.033}, {"member": "W-ended WN(0001)", "note": "Its cell has 61 Å², with an electrode strained by up to 1%.", "r²SCAN+rVV10": -0.026}, {"member": "WSi₂(110)", "note": "Its cell has 61 Å², with an electrode strained by up to 8%. It has doubts on a distorted electrode.", "r²SCAN+rVV10": -0.015}]}, {"quantity": "the field along the polarisation, in MV/cm", "methods_and_checks": ["Each is a shorted, periodic stack at 0 K, relaxed in r²SCAN+rVV10 in VASP from one domain, with interfaces that the learned potential PET-MAD proposed. The other methods are single points on that structure. The electrodes are strained onto the film, by amounts and in cells that can differ between members. An alloy is one ordered arrangement. A stack with an electrode of pure Fe, Co or Ni has collinear spin, and any other has no spin, even if it's magnetic. A barrier is the distance from the Fermi level to the film's band edge, extrapolated to its outermost cations along the straight line of the electrostatic potential at its middle's atoms, whose slope is the field. In a polar (001) fluorite that line is fitted with a tail from each face, which falls to 31% a plane, so its field is the one that the middle would have without the faces' distortions. A cubic electrode on a perovskite starts from one registry in both polarities, and otherwise each polarity has its own lowest interfaces. A change in their bonding can outweigh the imperfect screening, and reverse the sign. The barriers' changes on switching also miss our mark. Eight are a mean of 0.7 eV (130%) from measured ones, which is worse than guessing no change. SrRuO₃'s screening length on BaTiO₃ is 2.1 and 3.4 times two measured ones. An electrode twice as thick moved two stacks' changes by 0.05 eV (14 and 10%). Faces of nearly the same energy can have very different barriers, and the search can miss a lower one. Between HfO₂, Hf₀.₅Zr₀.₅O₂ and ZrO₂ on one electrode, beyond the usual shift between those films, 30% of the barriers differed by over 0.25 eV (14% of their mean), and the worst by 2.5 eV, which can reverse the change on switching. So such a difference may come from the face that was found, and not from the film or electrode."], "members": [{"member": "Al(111)", "note": "Its cell has 61 Å², with an electrode strained by up to 1%. It has doubts on a distorted electrode.", "r²SCAN+rVV10": 1.45, "PBEsol": 1.25, "LDA": 1.22, "RPBE": 1.31, "TASK": 1.73}, {"member": "Co(0001)", "note": "Its cell has 61 Å², with an electrode strained by up to 2%. It has doubts on a distorted electrode.", "r²SCAN+rVV10": 1.1, "PBEsol": 1.21, "LDA": 1.1, "RPBE": 1.26}, {"member": "Cu(111)", "note": "Its cell has 61 Å², with an electrode strained by up to 4%.", "PBEsol": -0.6, "LDA": -0.81, "RPBE": -0.53}, {"member": "Ir(111)", "note": "Its cell has 61 Å², with an electrode strained by up to 3%.", "r²SCAN+rVV10": 1.7, "PBEsol": 1.72, "LDA": 1.59, "RPBE": 1.72, "TASK": 1.75}, {"member": "Mo(111)", "note": "Its cell has 61 Å², with an electrode strained by up to 6%."}, {"member": "Mo-ended MoN(0001)", "note": "Its cell has 61 Å², with an electrode strained by up to 2%.", "r²SCAN+rVV10": 3.4, "PBEsol": 3.22, "LDA": 3.15, "TASK": 3.58}, {"member": "MoSi₂(110)", "note": "Its cell has 61 Å², with an electrode strained by up to 7%. It has doubts on a distorted electrode and spin.", "r²SCAN+rVV10": 1.49, "LDA": 1.3, "RPBE": 1.45, "TASK": 1.67}, {"member": "N-ended MoN(0001)", "note": "Its cell has 61 Å², with an electrode strained by up to 2%. It has doubts on a distorted electrode and spin.", "r²SCAN+rVV10": 4.19, "PBEsol": 3.86, "LDA": 3.8, "RPBE": 3.89, "TASK": 4.74}, {"member": "N-ended NbN(111)", "note": "Its cell has 61 Å², with an electrode strained by up to 2%. The film is reconstructed at the face that the polarisation points away from, which can move a barrier by several tenths of an eV. It has doubts on a distorted electrode. "}, {"member": "N-ended TaN(111)", "note": "Its cell has 61 Å², with an electrode strained by up to 2%. It has doubts on a distorted electrode.", "r²SCAN+rVV10": -0.3, "PBEsol": -0.39, "LDA": -0.44, "RPBE": -0.44}, {"member": "N-ended VN(111)", "note": "Its cell has 61 Å², with an electrode strained by up to 4%. It has doubts on a distorted electrode.", "r²SCAN+rVV10": 1.01, "PBEsol": 0.78, "LDA": 0.79, "RPBE": 0.79}, {"member": "N-ended WN(0001)", "note": "Its cell has 61 Å², with an electrode strained by up to 1%. It has doubts on a distorted electrode and spin.", "r²SCAN+rVV10": 1.86, "PBEsol": 1.61, "RPBE": 1.61, "TASK": 2.17}, {"member": "Nb-ended NbN(111)", "note": "Its cell has 61 Å², with an electrode strained by up to 2%.", "r²SCAN+rVV10": 5.92, "PBEsol": 5.15, "LDA": 5.05, "RPBE": 5.35, "TASK": 6.55}, {"member": "Ni(111)", "note": "Its cell has 61 Å², with an electrode strained by up to 1%.", "PBEsol": 1.44, "LDA": 1.29, "RPBE": 1.51}, {"member": "Pt(111)", "note": "Its cell has 61 Å², with an electrode strained by up to 1%.", "r²SCAN+rVV10": 1.31, "PBEsol": 1.19, "LDA": 1.05, "RPBE": 1.19, "TASK": 1.41}, {"member": "Rh(111)", "note": "Its cell has 61 Å², with an electrode strained by up to 4%.", "r²SCAN+rVV10": 0.5, "PBEsol": 0.6, "LDA": 0.53, "TASK": 0.5}, {"member": "Ru(0001)", "note": "Its cell has 61 Å², with an electrode strained by up to 4%.", "r²SCAN+rVV10": 1.87, "PBEsol": 1.8, "LDA": 1.71, "RPBE": 1.81, "TASK": 1.96}, {"member": "Ta(111)", "note": "Its cell has 61 Å², with an electrode strained by up to 4%. It has doubts on a distorted electrode."}, {"member": "Ta-ended TaN(111)", "note": "Its cell has 61 Å², with an electrode strained by up to 2%. It has doubts on a distorted electrode.", "r²SCAN+rVV10": 1.02, "PBEsol": 0.97, "LDA": 0.95, "RPBE": 1.04, "TASK": 1.03}, {"member": "Ti(0001)", "note": "Its cell has 61 Å², with an electrode strained by up to 5%. ", "r²SCAN+rVV10": 6.43, "PBEsol": 5.72, "LDA": 5.54, "RPBE": 5.85, "TASK": 6.97}, {"member": "V-ended VN(111)", "note": "Its cell has 61 Å², with an electrode strained by up to 4%. It has doubts on spin.", "r²SCAN+rVV10": 5.52, "PBEsol": 4.8, "LDA": 4.68, "RPBE": 5.05}, {"member": "W-ended WN(0001)", "note": "Its cell has 61 Å², with an electrode strained by up to 1%.", "r²SCAN+rVV10": 4.32, "PBEsol": 4.03, "LDA": 3.96, "RPBE": 4.19, "TASK": 4.61}, {"member": "WSi₂(110)", "note": "Its cell has 61 Å², with an electrode strained by up to 8%. It has doubts on a distorted electrode.", "r²SCAN+rVV10": 2.43, "PBEsol": 2.24, "LDA": 2.14, "RPBE": 2.32, "TASK": 2.53}]}]}